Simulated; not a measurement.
{"material": "amorphous SiO₂/largely crystalline HfO₂ with an oxide layer of 75% Gd and 25% V", "family": "dipole layers between amorphous silica and largely crystalline hafnia", "design": {"dopant": "V", "codopant": "Gd", "share": 75}, "added_cations_1e14_per_cm2": {"Gd": 5.44, "V": 1.81}, "method": "Learned potentials made this structure. NEP89 quenched the two films, and PET-MAD relaxed them, and then, with every mass set to 25 u, melted the middle of the stack at 5000 K, held it at 3200 K for 4.5 ps, cooled it to 1400 K in 9 ps and then to 100 K, and relaxed it. r²SCAN in VASP at 420 eV (PAW, Γ point, dipole correction) then relaxed it for up to 12 steps, towards 0.12 eV/Å. Atoms tagged 0 stayed where the potentials put them, and those tagged 2 moved as one body. A threshold shift is the vacuum step of a blank, which is the same stack with a layer of HfO₂, less this stack's. The learned potential is poor for open 4f shells, so it melted Y in place of Gd, and only the DFT relaxation tells the two apart. There Gd is trivalent, with its 4f electrons held in the core, so their levels are left out of the gap. Our DFT code has no PAW file of Eu, Gd or Yb with 4f in the core, so VASP calculated these cells. The undoped ones are our DFT code's.", "check_against_measurements": "This method missed its check: for six elements, differences between mean shifts were 0.32 V off, where 0.25 was allowed and predicting no change gives 0.44. That supports a large change's direction, and not its size. The other quantities are unchecked. Measured with Gd alone, in other stacks: about −0.35 V from a cap of unknown dose, though +0.11 V without the gate's silicon overlayer (Caraveo-Frescas et al., Applied Physics Letters, 2012). No measured shift was compared for V.", "limits": "There is no silicon channel, gate metal or fixed charge, and the layer was put at the interface by hand. The potentials have no explicit long-range electrostatics. PET-MAD's energies favour large dipoles more than r²SCAN's do, so it probably exaggerates differences between layers. The slab's free faces can set its gap. The melt's height is fixed by an assumed volume for each oxide, which the added thickness mostly repeats.", "note": "This is one small glass. Its step scatters from glass to glass by 0.6 to 1.2 V, depending on the layer, so only the mean of many is a prediction. A state's shares are of its weight inside VASP's PAW spheres, and another division would give other shares.", "zero_of_the_shifts": "The blank only adds HfO₂ to HfO₂, which should shift nothing, yet its vacuum step lies 0.26 ± 0.05 V from that of the stack with no layer, for an unknown cause. So the zero of these shifts is unsure by about that much, and those from the blank were mostly more negative than the measured ones.", "threshold_shift_of_all_cells_V": {"mean": -0.349, "standard_error": 0.066, "cells": 128, "mean_from_the_stack_with_no_layer": -0.084}, "r2SCAN": {"vacuum_step_hafnia_less_silica_eV": 0.601, "slab_gap_eV": 1.788, "highest_filled_state_shares": {"Si": 0.0, "O": 0.94, "Hf": 0.06, "V": 0.0, "Gd": 0.01}, "lowest_empty_state_shares": {"Si": 0.01, "O": 0.19, "Hf": 0.0, "V": 0.79, "Gd": 0.01}, "threshold_shift_V": -0.998, "largest_force_left_eV_per_angstrom": 0.095, "dopants": {"Gd": {"effective_coordination_number": 5.48, "oxygen_bond_angstrom": 2.315, "share_of_its_oxygens_on_Si": 0.37, "share_of_its_oxygens_on_Hf": 0.67}, "V": {"effective_coordination_number": 3.82, "oxygen_bond_angstrom": 1.724, "share_of_its_oxygens_on_Si": 0.25, "share_of_its_oxygens_on_Hf": 0.5}}, "Si_O_Si_bridges": 41, "oxygens_on_one_Si": 14, "O_O_bonds": 0}, "structure_from_the_learned_potentials": {"cell_angstrom": [10.5, 10.5, 30.0], "elements": "Si O O Si Si Si Si O O Si Si O Si O O O O O O Si O O Si O O O O Si O Si O Si O O O O O O Si O O O Si O Si O Si Si O Si O Si Si O O Si O O O O O O O Si O Si O O O O O O O O O O Hf O O O O O O Hf Hf O Hf Hf Hf Hf O Hf O O Hf Hf Hf O O O O O O Hf Hf O O O O O O O Hf O O Hf O O O O O Hf O Hf O O O O O O O Hf O Hf O Hf Hf O O O Hf O Hf Hf O O O O V Gd Gd O O O O Gd V O Gd Gd O O O Gd O O", "tags": "1110011111001010100011011001101010001010101110000111001010011011011101011112112112111111121112112111212211211121221112212111221212211211211122111111111111111111111111", "positions_angstrom": [[4.356, 3.112, 13.803], [3.461, 4.956, 10.248], [4.638, 1.538, 14.172], [3.596, 3.694, 6.414], [5.059, 10.08, 8.233], [8.738, 4.147, 11.921], [2.976, 6.142, 11.245], [10.119, 10.12, 11.957], [4.644, 1.405, 18.126], [5.425, 0.386, 13.227], [6.963, 6.134, 8.001], [6.933, 4.547, 8.291], [9.534, 9.389, 10.599], [4.485, 0.013, 5.023], [3.168, 7.49, 10.344], [4.47, 0.942, 7.537], [5.028, 4.57, 17.598], [0.477, 1.61, 7.68], [4.698, 9.013, 7.086], [1.615, 8.083, 6.872], [4.704, 6.664, 15.726], [10.229, 5.874, 9.146], [4.222, 6.594, 6.366], [9.605, 1.224, 15.812], [8.23, 3.798, 10.426], [10.227, 4.294, 7.023], [6.672, 10.283, 8.4], [3.881, 8.864, 10.784], [4.597, 3.282, 12.208], [5.058, 1.201, 6.02], [9.606, 2.972, 12.528], [3.952, 9.093, 5.622], [9.995, 10.422, 9.483], [4.401, 7.62, 5.086], [2.312, 8.982, 5.663], [0.42, 6.954, 6.8], [4.968, 9.434, 13.743], [8.428, 6.353, 7.298], [3.038, 3.734, 9.281], [5.656, 6.439, 7.109], [10.231, 7.93, 10.668], [4.059, 3.789, 7.961], [7.082, 3.972, 14.399], [3.376, 2.357, 10.083], [7.252, 3.274, 9.263], [4.502, 2.638, 5.569], [7.608, 0.792, 7.501], [0.862, 3.185, 7.498], [8.03, 2.126, 8.372], [6.921, 7.927, 10.829], [7.002, 0.589, 13.086], [10.464, 6.312, 10.665], [9.959, 5.845, 7.539], [2.048, 3.235, 6.397], [7.94, 9.186, 10.574], [10.395, 0.1, 7.934], [6.915, 6.996, 9.463], [1.39, 3.783, 8.924], [3.802, 5.15, 5.765], [4.158, 9.806, 9.518], [4.842, 0.756, 11.688], [8.996, 0.065, 7.072], [9.441, 5.651, 11.751], [4.726, 2.214, 10.986], [0.916, 9.347, 7.673], [4.229, 5.893, 17.058], [5.966, 2.598, 9.999], [5.39, 8.378, 11.246], [6.688, 1.162, 6.185], [1.362, 5.933, 11.358], [2.917, 7.122, 7.281], [7.49, 4.522, 12.93], [0.918, 8.296, 20.401], [5.861, 9.381, 18.839], [9.092, 8.28, 17.373], [6.832, 0.253, 24.977], [9.893, 7.459, 19.223], [1.114, 0.841, 20.326], [8.762, 6.029, 23.337], [3.528, 7.733, 21.37], [7.801, 2.579, 14.748], [10.026, 3.989, 22.596], [2.212, 2.436, 17.71], [8.674, 4.177, 19.194], [2.683, 7.448, 19.586], [4.309, 3.03, 20.339], [4.907, 10.126, 17.327], [5.817, 3.094, 18.674], [0.264, 2.374, 21.703], [5.36, 5.829, 23.846], [9.225, 7.434, 21.208], [5.676, 2.266, 21.965], [4.386, 6.933, 18.349], [3.672, 9.42, 23.805], [7.127, 10.252, 20.1], [10.406, 5.919, 22.083], [7.698, 7.607, 22.631], [3.007, 10.476, 16.147], [8.218, 0.408, 18.263], [7.746, 4.803, 15.626], [6.744, 4.83, 24.82], [3.048, 9.159, 18.288], [0.464, 7.53, 23.101], [5.592, 9.872, 23.786], [2.891, 1.725, 19.468], [6.861, 8.419, 20.963], [7.506, 2.696, 22.887], [6.261, 6.158, 22.066], [6.531, 10.125, 16.23], [7.982, 6.386, 18.683], [2.084, 2.492, 22.722], [1.276, 0.315, 13.906], [2.836, 0.564, 22.549], [6.158, 7.9, 23.957], [1.072, 6.87, 18.37], [8.976, 7.68, 13.711], [9.658, 5.026, 17.419], [6.477, 0.285, 22.169], [4.718, 4.116, 22.823], [2.912, 5.447, 19.891], [3.605, 6.561, 24.349], [3.037, 4.228, 21.577], [6.486, 1.691, 20.146], [10.031, 0.947, 18.972], [8.64, 9.286, 23.248], [9.984, 0.821, 22.692], [3.732, 0.481, 20.846], [8.997, 2.416, 24.926], [9.942, 6.489, 15.019], [1.933, 5.655, 22.314], [4.552, 1.307, 23.373], [8.495, 6.468, 16.536], [10.171, 5.393, 20.048], [8.274, 0.945, 23.807], [0.474, 3.747, 15.451], [10.304, 9.266, 21.983], [8.398, 4.072, 24.022], [9.286, 2.483, 20.322], [9.201, 9.931, 20.287], [6.798, 4.379, 19.958], [2.555, 7.688, 23.104], [1.551, 9.619, 22.853], [8.493, 10.025, 16.438], [9.17, 3.211, 16.268], [5.48, 4.053, 14.513], [2.902, 3.525, 14.375], [0.773, 8.14, 13.324], [0.501, 10.209, 17.546], [1.934, 9.365, 16.93], [1.821, 1.976, 15.59], [1.334, 4.544, 18.378], [9.038, 9.466, 14.492], [2.736, 9.527, 11.793], [7.404, 7.377, 12.294], [1.679, 3.267, 20.29], [5.401, 7.371, 13.809], [1.235, 9.625, 12.744], [10.127, 2.762, 18.069], [6.091, 6.637, 19.893], [8.985, 1.102, 13.516], [1.735, 8.064, 15.964], [7.586, 3.169, 17.748], [3.598, 6.294, 12.728], [1.617, 5.599, 14.875], [7.47, 7.374, 14.979], [2.677, 5.384, 16.747]]}, "structure_after_r2SCAN": {"cell_angstrom": [10.5, 10.5, 30.0], "elements": "Si O O Si Si Si Si O O Si Si O Si O O O O O O Si O O Si O O O O Si O Si O Si O O O O O O Si O O O Si O Si O Si Si O Si O Si Si O O Si O O O O O O O Si O Si O O O O O O O O O O Hf O O O O O O Hf Hf O Hf Hf Hf Hf O Hf O O Hf Hf Hf O O O O O O Hf Hf O O O O O O O Hf O O Hf O O O O O Hf O Hf O O O O O O O Hf O Hf O Hf Hf O O O Hf O Hf Hf O O O O V Gd Gd O O O O Gd V O Gd Gd O O O Gd O O", "tags": "1110011111001010100011011001101010001010101110000111001010011011011101011112112112111111121112112111212211211121221112212111221212211211211122111111111111111111111111", "positions_angstrom": [[4.519, 3.044, 13.783], [3.528, 4.887, 10.256], [4.829, 1.477, 14.139], [3.596, 3.694, 6.414], [5.059, 10.08, 8.233], [8.808, 4.142, 11.892], [3.051, 6.085, 11.238], [10.282, 10.08, 11.906], [4.966, 1.262, 18.018], [5.551, 0.322, 13.168], [6.963, 6.134, 8.001], [6.933, 4.547, 8.291], [9.63, 9.364, 10.58], [4.485, 0.013, 5.023], [3.315, 7.416, 10.336], [4.47, 0.942, 7.537], [5.376, 4.453, 17.55], [0.477, 1.61, 7.68], [4.698, 9.013, 7.086], [1.615, 8.083, 6.872], [4.956, 6.515, 15.654], [10.232, 5.85, 9.134], [4.222, 6.594, 6.366], [9.775, 1.102, 15.686], [8.212, 3.843, 10.417], [10.227, 4.294, 7.023], [6.672, 10.283, 8.4], [3.979, 8.812, 10.775], [4.734, 3.244, 12.185], [5.058, 1.201, 6.02], [9.692, 2.939, 12.411], [3.952, 9.093, 5.622], [10.025, 10.436, 9.478], [4.401, 7.62, 5.086], [2.312, 8.982, 5.663], [0.42, 6.954, 6.8], [5.1, 9.376, 13.699], [8.428, 6.353, 7.298], [3.047, 3.695, 9.289], [5.656, 6.439, 7.109], [10.344, 7.915, 10.605], [4.059, 3.789, 7.961], [7.233, 3.915, 14.408], [3.39, 2.317, 10.09], [7.257, 3.276, 9.257], [4.502, 2.638, 5.569], [7.608, 0.792, 7.501], [0.862, 3.185, 7.498], [8.03, 2.126, 8.372], [7.015, 7.909, 10.808], [7.122, 0.502, 12.957], [10.536, 6.297, 10.635], [9.959, 5.845, 7.539], [2.048, 3.235, 6.397], [8.041, 9.152, 10.537], [10.395, 0.1, 7.934], [6.943, 6.99, 9.443], [1.39, 3.783, 8.924], [3.802, 5.15, 5.765], [4.173, 9.77, 9.508], [4.907, 0.715, 11.654], [8.996, 0.065, 7.072], [9.531, 5.647, 11.742], [4.769, 2.176, 10.964], [0.916, 9.347, 7.673], [4.516, 5.726, 16.988], [5.976, 2.562, 9.944], [5.499, 8.379, 11.223], [6.688, 1.162, 6.185], [1.438, 5.896, 11.278], [2.917, 7.122, 7.281], [7.614, 4.531, 12.952], [1.256, 8.124, 20.294], [6.166, 9.246, 18.733], [9.401, 8.154, 17.274], [7.2, 0.076, 24.84], [10.19, 7.346, 19.136], [1.427, 0.679, 20.175], [9.13, 5.853, 23.2], [3.889, 7.534, 21.223], [7.956, 2.508, 14.671], [10.394, 3.812, 22.459], [2.546, 2.286, 17.626], [8.979, 4.001, 19.127], [2.976, 7.264, 19.467], [4.637, 2.865, 20.223], [5.2, 9.984, 17.233], [6.126, 2.926, 18.6], [0.623, 2.203, 21.577], [5.727, 5.653, 23.71], [9.592, 7.269, 21.112], [6.048, 2.107, 21.849], [4.64, 6.81, 18.233], [4.04, 9.244, 23.668], [7.46, 10.073, 19.982], [10.77, 5.746, 21.963], [8.066, 7.431, 22.494], [3.338, 10.323, 16.046], [8.538, 0.236, 18.164], [7.941, 4.696, 15.631], [7.112, 4.654, 24.684], [3.332, 9.018, 18.19], [0.832, 7.354, 22.964], [5.96, 9.695, 23.65], [3.216, 1.559, 19.355], [7.228, 8.252, 20.842], [7.874, 2.519, 22.75], [6.641, 5.978, 21.952], [6.816, 9.985, 16.132], [8.279, 6.275, 18.603], [2.452, 2.316, 22.585], [1.429, 0.151, 13.93], [3.204, 0.388, 22.412], [6.525, 7.723, 23.82], [1.345, 6.738, 18.25], [9.129, 7.509, 13.67], [9.874, 4.854, 17.352], [6.845, 0.108, 22.032], [5.086, 3.94, 22.686], [3.224, 5.272, 19.768], [3.973, 6.384, 24.212], [3.384, 4.039, 21.467], [6.814, 1.513, 20.031], [10.348, 0.781, 18.853], [9.008, 9.11, 23.111], [10.352, 0.644, 22.555], [4.053, 0.305, 20.701], [9.364, 2.24, 24.789], [10.147, 6.365, 14.957], [2.3, 5.479, 22.177], [4.92, 1.13, 23.236], [8.753, 6.337, 16.502], [10.466, 5.229, 19.942], [8.642, 0.768, 23.67], [0.671, 3.645, 15.397], [10.668, 9.093, 21.876], [8.766, 3.895, 23.885], [9.64, 2.308, 20.193], [9.556, 9.714, 20.138], [7.126, 4.188, 19.884], [2.923, 7.512, 22.968], [1.918, 9.443, 22.716], [8.768, 9.879, 16.341], [9.38, 3.086, 16.191], [5.632, 3.977, 14.513], [3.054, 3.425, 14.314], [0.878, 7.99, 13.227], [0.825, 10.135, 17.343], [2.252, 9.206, 16.798], [1.984, 1.839, 15.558], [1.599, 4.367, 18.269], [9.222, 9.316, 14.379], [2.851, 9.459, 11.786], [7.521, 7.328, 12.243], [2.013, 3.088, 20.192], [5.573, 7.293, 13.766], [1.346, 9.511, 12.72], [10.432, 2.569, 17.908], [6.354, 6.484, 19.8], [9.115, 1.026, 13.434], [2.087, 7.885, 15.801], [7.886, 2.984, 17.69], [3.626, 6.207, 12.743], [1.897, 5.543, 14.796], [7.674, 7.23, 14.955], [2.983, 5.197, 16.678]]}, "run_times": ["melt and quench of 2 cells with the learned potential PET-MAD, 64 runs (166 atoms): 2,123 to 7,068 s each on 4 vCPUs (AMD EPYC, Intel Xeon).", "r²SCAN relaxation in VASP, 128 runs (166 atoms): 1,186 to 7,533 s each on 16 vCPUs (AMD EPYC, Intel Xeon).", "HSE06 single point in VASP, 4 runs (166 atoms): 1,596 to 2,105 s each on 16 vCPUs (AMD EPYC)."]}